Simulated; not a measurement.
{"formula": "Ag5(PO4)Se", "space_group": "P4/nmm", "property": "point defect", "of": {"defect": "interstitial Ag"}, "method": {"name": "r²SCAN supercell at one k-point, searched from several starting structures in PBEsol, corrected for its size, and set against HSE06's band edges", "program": "VASP 6.6.1, with our DFT code for the band edges and the permittivity, and pydefect 0.10.1 for the correction"}, "notes": ["Charges from +3 to −1 were calculated, in a supercell of 66 atoms whose images lie 9.7 Å apart. There, at one mean-value k-point, away from Γ, VASP relaxed nine defect structures with PBEsol, and then, with r²SCAN, the best at each charge that the defect held. A relaxation stops, often at its first step in the second functional, once it is predicted to gain under 4 meV more in the first or 8 meV in the second, and that gain is counted. One that runs out of steps may have up to 50 meV left. The size correction (after Kumagai and Oba) uses a static permittivity of 10.4 to 15.1 by axis.", "Where Ag has a partly filled d or f shell, its levels are less sure, since r²SCAN misplaces such a shell.", "Only its likeliest places were calculated, so a lower one may have been missed. Only the nearest neighbours are listed, so longer bonds may be left out.", "The remaining notes are on the crystal's structure and ground state.", "r²SCAN puts Cu's and Ag's filled d levels too high, so such a compound's gap is typically 0.8 to 1.5 eV too narrow, and can close."], "caution": "Some of these results are doubtful; see the notes after them.", "values": {"host_band_gap_eV": 1.35, "stable_charges": [1, 0], "transition_levels": [{"charges": "+1/0", "above_valence_band_eV": 1.33, "below_conduction_band_eV": 0.02, "kind": "shallow donor"}], "formation_energy_with_fermi_level_at_valence_band_top_eV": {"+1": -0.45, "0": 0.88}, "formation_energy_with_fermi_level_in_mid_gap_eV": 0.23, "growth_for_these_energies": {"favours_the_defect": "most", "chemical_potentials_from_elements_at_0_K_eV": {"Ag": 0.0}, "in_equilibrium_with": ["elemental Ag"]}, "opposite_growth": {"chemical_potentials_from_elements_at_0_K_eV": {"Ag": -0.27}, "in_equilibrium_with": ["O₂ gas at 1000 K and 1 bar", "elemental Se", "solid AgPO₃ from the Materials Project"], "adds_to_formation_energy_eV": 0.27}}, "structure": {"origin_choice": 2, "cell": {"a": 6.872, "c": 7.29}, "sites": [["Ag", "2c", 0.25, 0.25, 0.0308], ["Ag", "8j", 0.032, 0.032, 0.3053], ["P", "2a", 0.75, 0.25, 0], ["O", "8i", 0.25, 0.5656, 0.8775], ["Se", "2c", 0.25, 0.25, 0.5082]], "relaxed_in": "r²SCAN", "starting_structure": "a calculated one from the Materials Project"}, "ground_state": {"method": "r²SCAN", "program": "our DFT code", "energy_above_hull_meV_per_atom": 0, "magnetic_order": "none"}, "notes_on_the_results": {"notes": ["Aligned by the mean electrostatic potential, HSE06's valence-band top lies 0.53 eV below r²SCAN's, and its conduction-band bottom 0.22 eV above r²SCAN's, whose gap is 0.60 eV with the supercell's settings. Unless it is said below, a deep level stays put while those edges move, so its depth changes by that edge's shift.", "The level (+1/0) is shallow: no deeper state of its electron was found by a search that began in PBEsol, and a hydrogen-like model with a calculated band mass of 0.29 free-electron masses binds it by roughly 0.023 eV.", "At a charge of +1, it has 8 Ag at 2.88 Å, 4 O at 3.03 Å and 4 Se at 3.45 Å.", "With the Fermi level at the valence-band top, the formation energy is 2.99 eV at a charge of −1. By these runs that charge is never stable, and in a larger cell the defect may not keep it.", "O₂ is taken as no richer than at 1000 K and 1 bar, and all else is at 0 K. With the Fermi level less than 0.45 eV above the valence-band top its energy is below zero, so it would form until it had pushed the Fermi level back."], "on_the_method": {"known_error": "This sort of defect wasn't checked systematically, but donors' levels deeper than 0.1 eV were 0.4 eV from measured ones on average, and anion vacancies' 0.6 eV; formation energies were 0.5 eV off for Schottky and Frenkel pairs, nearly all in halides, and a like calculation of neutral oxygen vacancies was 0.8 eV off."}}, "run_times": {"this_property": ["Our DFT code, r²SCAN single point (22 atoms, 36 k-points): 24 s on 4 vCPUs (Intel Xeon).", "Our DFT code, HSE06 single point with band energies (22 atoms, 54 k-points, bands at 1 k-point): 3.4 min on 16 vCPUs (Intel Xeon).", "Our DFT code, r²SCAN single point with band energies (22 atoms, 54 k-points, bands at 4 k-points): 37 s on 4 vCPUs (Intel Xeon).", "Our DFT code, r²SCAN DFPT Γ-point phonons, permittivity and Born charges with their ground state (22 atoms, 5×5×5 k-mesh, 8×8×8 k-mesh for the density and further k-points of its own for the field's response): 18 s on one H100 GPU.", "pydefect, finite-size charge corrections, 10 runs: 2 to 3 s each on 4 vCPUs (Intel Xeon), summing to 21 s.", "Its runs, timed or not, include those on the perfect crystal, and any on an element, but not those behind its hull of competing phases."]}}